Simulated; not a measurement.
{"formula": "CrTaO4", "space_group": "P2_1/c", "property": "refractive index and optical absorption", "method": {"name": "r²SCAN+U by independent particles, moved to HSE06's gap, without excitons, local fields, phonons or spin–orbit coupling", "program": "dft", "known_error": "We have no test on magnets, and in our tests on 54 other crystals with direct gaps over 1.2 eV, it missed the refractive index measured below the gap by 3% on average."}, "notes": ["In a magnet one shift for all transitions is crude, and those within an ion's own shell, which colour many such crystals, are missing.", "The onsets share the error of HSE06's gap. In our tests on 44 magnetic insulators of 3d metals, HSE06 missed the measured gap, mostly an edge of absorption, by 0.7 eV on average, and was usually too wide.", "The remaining notes are on the crystal's structure and ground state.", "In our tests on oxides, the gap in r²SCAN with a U missed measured ones by 0.5 eV on average, and was about as often too wide as too narrow.", "r²SCAN+U can choose the wrong magnetic order, or give one to a crystal that really has none."], "caution": "The crystal's structure or ground state is in some doubt; see the notes after the results.", "structure": {"cell": {"a": 5.535, "b": 4.677, "c": 5.561, "beta": 114.28}, "sites": [["Cr", "2a", 0, 0, 0], ["Ta", "2d", 0.5, 0, 0.5], ["O", "4e", 0.1574, 0.1951, 0.3551], ["O", "4e", 0.3509, 0.6952, 0.6539]], "relaxed_in": "r²SCAN+U (U = 1 eV on Cr)", "starting_structure": "a calculated one from the Alexandria database"}, "values": {"refractive_index_at_long_wavelengths": 2.22, "electronic_permittivity": 4.91, "refractive_index_at_589_nm": 2.28, "refractive_index_at_589_nm_by_polarisation": {"at 25° from c": 2.23, "along b": 2.24, "at 50° from a": 2.38}, "birefringence_at_long_wavelengths": 0.147, "birefringence_at_589_nm": 0.157, "abbe_number": 25, "onset_of_direct_absorption_at_1_per_μm_eV": 4.06, "onset_above_band_gap_eV": 0.58, "onset_of_direct_absorption_at_10_per_μm_eV": 4.59, "direct_absorption_at_589_nm_per_μm": 0, "efficiency_of_an_ideal_solar_cell_0.5_μm_thick_by_direct_absorption_percent": 0.1}, "ground_state": {"method": "r²SCAN+U", "program": "dft", "energy_above_hull_meV_per_atom": 13, "magnetic_order": "antiferromagnetic"}, "notes_on_the_results": {"notes": ["Every transition is moved up by 1.30 eV, which makes the least direct gap 3.53 eV, as in HSE06. The band gap in HSE06 is 3.48 eV, and without phonons nothing is absorbed between the two.", "The transition across r²SCAN+U's least direct gap is forbidden or nearly so: its Kane energy 2|p|²/m is under 0.01 eV. The first transition at that point whose mean Kane energy is 1 eV or more lies 2.06 eV higher.", "Direct absorption that is under 1 per μm, but can still matter in a thick piece, begins at the least direct gap of 3.53 eV.", "The polarisations' onsets lie close together: their spread, from where one reaches 1 per μm to where all do, is 0.05 eV.", "Up to 11 eV, the mean ε₂, smoothed by 0.1 eV, has peaks of 3.3 at 5.0 eV and 7.2 at 7.6 eV.", "The remaining notes are on the crystal's structure and ground state.", "The crystal lies 13 meV per atom above another structure of this formula, one from the Materials Project in space group I4_1md."]}, "run_times": {"this_property": ["HSE06 single point with band energies (24 atoms, 24 k-points, bands at 5 k-points, spin-polarised): 55 s on 16 vCPUs (AMD EPYC).", "r²SCAN+U single point with independent-particle optics (24 atoms, 144 k-points, 204 bands, k·p interpolation between the k-points, spin-polarised): 1.7 min on 16 vCPUs (AMD EPYC).", "r²SCAN+U single point with independent-particle optics (24 atoms, 144 k-points, 1 k-point for the optics, 73 empty bands, spin-polarised): 49 s on 16 vCPUs (AMD EPYC).", "Together these used 55 vCPU-minutes."]}}